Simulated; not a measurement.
{"formula": "CsDySnI6", "space_group": "P312", "property": "relaxed structure and formation energy", "method": {"name": "r²SCAN+rVV10", "program": "our DFT code"}, "notes": ["A learned potential took the relaxation's first steps, and DFT finished it. No distortion of lower symmetry was looked for, except any that an order of spins or orbitals brings, so the crystal may be unstable against one.", "The values with spin–orbit coupling rest on a further run, with no atom moved. All the others leave it out. In our tests on six compounds, our DFT code and VASP differed by 0.01 eV per atom on average in the coupling's effect on the formation energy.", "The hull is built from a list of measured and predicted phases of these elements, in the same method. Most of those were relaxed by a learned potential and then loosely by DFT, which in a few left the potential's cell as it was.", "Our list of phases has no other structure of this formula, so none was compared.", "Dy is calculated as trivalent, with its 4f electrons held in the core, so their moment and levels are left out. Its PAW file is pslibrary's, regenerated with an added f projector that was set by agreement with VASP.", "Holding 4f in the core leaves false steps in formation energy from one lanthanide to the next. The energy above the hull mostly cancels these steps. A frozen 4f shell overstates the lanthanides' contraction. In our r²SCAN tests against measured cells, insulators' volumes were typically 2% too large with Pr or Nd and 1 to 2% too small with Dy to Tm, against 0.5% too large with Y, La or Lu.", "The gap in r²SCAN+rVV10 is usually too narrow, but the 4f levels that are left out, above all Pr's and Tb's, can really lie inside a wide gap, and make the real one narrower still.", "With spin–orbit coupling a gap in r²SCAN+rVV10 is usually too narrow, so it needn't be nearer the real one than the gap without.", "Its values with spin–orbit coupling are our DFT code's without it, plus the changes that VASP finds in r²SCAN, since our DFT code can't add it with our PAW files that hold 4f electrons in the core."], "structure": {"cell": {"a": 8.061, "c": 7.872}, "sites": [["Cs", "1a", 0, 0, 0], ["Dy", "1d", "1/3", "2/3", 0.5], ["Sn", "1f", "2/3", "1/3", 0.5], ["I", "6l", 0.0128, 0.3882, 0.2713]], "relaxed_in": "r²SCAN+rVV10", "before_relaxation": {"source": "a calculated one from the Alexandria database", "space_group": "P312", "cell": {"a": 8.127, "c": 8.532}, "sites": [["Cs", "1a", 0, 0, 0], ["Dy", "1d", "1/3", "2/3", 0.5], ["Sn", "1f", "2/3", "1/3", 0.5], ["I", "6l", 0.0145, 0.3803, 0.2907]]}}, "values": {"formation_energy_eV_per_atom": -1.269, "energy_above_hull_meV_per_atom": 45, "band_gap_eV": 3.0, "gap_is_direct": true, "least_direct_gap_eV": 3.0, "density_g_per_cm3": 4.41, "volume_Å3_per_atom": 49.22, "magnetic_order_without_4f_moments": "none", "formation_energy_with_spin_orbit_eV_per_atom": -1.248, "band_gap_with_spin_orbit_eV": 2.75, "least_direct_gap_with_spin_orbit_eV": 2.75, "dimensions_of_bonding": 3, "is_polar": false, "nearest_neighbours_Å": {"Dy–I": 3.03, "Sn–I": 3.16, "Cs–I": 3.75}, "neighbours": {"Cs": "6 I at 3.75 Å [CsI₆ octahedron]", "Dy": "6 I at 3.03 Å [DyI₆ octahedron, angles 85 to 100°]", "Sn": "6 I at 3.16 Å [SnI₆ octahedron, angles 80 to 100°]", "I": "1 Dy at 3.03 Å, 1 Sn at 3.16 Å and 1 Cs at 3.75 Å"}, "lowest_mixture_of_other_formulas": [{"formula": "CsSnI3", "space_group": "Pnma", "share_of_atoms": 0.556, "formation_energy_eV_per_atom": -1.071, "structure_is_from": "the Materials Project"}, {"formula": "DyI3", "space_group": "R-3", "share_of_atoms": 0.444, "formation_energy_eV_per_atom": -1.617, "structure_is_by_analogy": true}], "energy_above_that_mixture_meV_per_atom": 45}, "notes_on_the_results": {"notes": ["Through its 6 I, Dy shares edges with 3 Sn. Through its 6 I, Sn shares edges with 3 Dy. That count leaves out Cs.", "The formation energy is relative to bcc Cs, hcp Dy (taken without spin, though weak 5d moments would lower that metal by about 20 meV per atom in r²SCAN with 4f frozen), grey Sn and solid I₂.", "No moments survive from a start with parallel spins.", "The band gap is direct, at a point near k = (0.65, −0.32, 0.3). Here k is in the reciprocal axes of the conventional cell.", "In VASP's r²SCAN, the gap with spin–orbit coupling is 2.78 eV, against 3.04 eV without it. Its band edges weren't searched for again with spin–orbit coupling, so its gap with that may be too wide."], "on_the_method": {"known_error": "On compounds with a large volume per atom in our tests, it missed measured formation enthalpies by 0.06 eV per atom and volumes by 1.7% on average. Its competing phases and elements may have used any of our builds. Put on one zero, their energies agreed within 0.13 meV per atom in nine of ten, but about one magnetic run in fifty ended in another state."}}, "run_times": {"relaxation_and_ground_state": ["The learned potential PET-OMat, first guess at the structure, which DFT may not use (9 atoms): 7 s on 4 vCPUs (AMD EPYC).", "Our DFT code, r²SCAN+rVV10 single point (9 atoms, 3×3×3 k-mesh, spin-polarised): 12 s on 4 vCPUs (AMD EPYC).", "Our DFT code, r²SCAN+rVV10 relaxation, 2 runs (9 atoms, 3×3×3 k-mesh): 7 s (2 steps) and 24 s (9 steps) on 4 vCPUs (AMD EPYC).", "Our DFT code, r²SCAN+rVV10 relaxation (9 atoms, 5×5×5 k-mesh, 2 steps): 8 s on 16 vCPUs (Intel Xeon).", "Our DFT code, r²SCAN+rVV10 single point with band energies, 2 runs (9 atoms, 3×3×3 k-mesh): 17 s (bands at 63 k-points) and 18 s (bands at 40 k-points) on 16 vCPUs.", "Our DFT code, r²SCAN+rVV10 single point with band energies (9 atoms, 3×3×3 k-mesh, bands at 14 k-points): 11 s on 4 vCPUs (AMD EPYC)."]}}